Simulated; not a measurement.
{"fragment": "N2O", "formula": "N2O", "covered_by": "dmpd*, 2 in the cell, or 1.3 a nm²", "abbreviations": {"dmpd": "2,4-dimethylpentadienyl, C7H11"}, "face": "Ru(0001)", "about": "Part of a network of reactions for the thermal atomic layer deposition of Ru on itself. The slab was cut from the crystal at rev-vdW-DF2's lattice (a = 2.711, c = 4.276 Å), and is 6.4 Å thick, with its lowest 50% of atoms held. In rev-vdW-DF2's tests of this slab with Cl, CO and an adatom, a finer k-mesh than the energies' moved an energy of adsorption by up to 0.01 eV (0.5%), a wider cell (where the site was the same) by 0.01 eV (0.6%), and more held layers by 0.07 eV (3.3%), where the percentages are of those energies' mean size.", "method": "Plane-wave PAW DFT in our DFT code. rev-vdW-DF2 made the structures and vibrations, from starts that learned potentials proposed, and r²SCAN+rVV10, optB88-vdW and RPBE are single points on those structures. optB88-vdW is close kin to rev-vdW-DF2, so their agreement shows little. RPBE has no dispersion, so it binds large fragments too weakly, to the slab and to each other. A star marks what is adsorbed. Energies are electronic, with no zero-point energy unless they say so. PET-MAD ran with D3 dispersion. The slab is Ru100, with its lowest 50 atoms held, in a cell of 1.59 nm² by 25 Å, with a dipole correction. Its k-mesh is 2×2 shifted for structures and 3×3 shifted for energies, which are extrapolated from a Gaussian smearing of 0.2 eV. Each energy had a search for lower electronic states. rev-vdW-DF2's also tested for a magnet, and the other methods have spin only where it found one. In a bond or a structure the slab's atoms are marked (s) and the layer's (l), and z is from the slab's highest atom under the layer alone. Atoms count as bonded within 1.22 times the sum of their covalent radii plus 0.1 Å, and hollows of different stacking aren't told apart. Wavenumbers are with the slab held still, so by the reduced mass the stretch of a bond to one of its atoms is too low, by up to about half where that atom is much the lighter. The layer is held still too, so the stretch of a heavy atom's bond to one of its light atoms can be several times too low. The layer's copies are spectators, and whatever the equation names is added to them. Every structure has that same count, which stay whole on the slab but are arranged anew, and its energy is taken against the layer alone, as its own search arranged it, which needn't be the lowest way. What is added can squeeze the spectators into the rest of a small cell, which can cost more than on a wide face at this coverage. Only a metal atom that is added, bare or in a complex, may bond to spectators, and not if one of its ligands is their like. Any other bond to one counts as another species, and so as another step. Whether such a layer would form, or last at a process's temperature, isn't tested here.", "the_layer_alone_in_rev-vdW-DF2": {"copies_by_their_bonds": {"C to 1 Ru (×3); C to 3 Ru (×2); H to 1 Ru": 2}}, "known_errors": ["Against 9 binding energies of H, O and small molecules on Ru, Rh and Ir, derived from measurements, the mean absolute error was 0.33 eV (29% of the mean size) in rev-vdW-DF2, 0.49 (43%) in r²SCAN+rVV10, 0.33 (29%) in optB88-vdW and 0.29 (25%) in RPBE. In rev-vdW-DF2, all of them were too strong. RPBE's error is mostly that of NH₃ and two alkanes, which it binds too weakly or not at all. In rev-vdW-DF2, 7 differences between them of over 0.2 eV (0.61 on average) were 25% off, and 100% had the right sign. So rev-vdW-DF2 missed our pass mark (0.2 eV and 25%, with differences under 50% off and 85% right in sign). Trends between faces are barely tested. No measured case had a halogen, a precursor or a large ligand, or was on Mo or a compound.", "That check is of clean faces. Among spectators only two values were checked, water's binding among O on Ru and CO's barrier to burning among O on Rh (with 0.44 of a layer, against the measured 0.5), and the mean absolute error was 0.18 eV (20% of the mean size) in rev-vdW-DF2, 0.33 (37%) in r²SCAN+rVV10, 0.18 (21%) in optB88-vdW and 0.27 (30%) in RPBE. These are too few for a pass.", "A lower arrangement may exist. A fragment that is no step's reactant has seldom had such a start.", "Of 161 random states and tops on covered faces, a search twice as long from another seed found one lower by over 0.1 eV for 29 (18%), by 1.12 eV at most, and only a higher one for 25. It found one for 1 of the 2 that had none.", "In 14 random cases with no spin in the narrower cells, VASP's r²SCAN+rVV10 gave the saddles' heights over their two ends within 0.008 eV of this program's on average (1.0% of their mean size), and 0.04 eV at worst."], "search": "The learned potential PET-MAD relaxed 56 starts, and then 32 changes to the lowest. The starts brought the free molecule down onto the layer or into a hole in it, or took its poses from the clean face, so a lower form may lie behind a barrier. Another learned potential relaxed the lowest again. DFT relaxed 4 of the proposed structures.", "reaction": "N2O(g) → N2O*", "its_energy_eV": {"covered": {"rev-vdW-DF2": -1.5, "r²SCAN+rVV10": -1.66, "optB88-vdW": -1.53, "RPBE": -0.41, "range": "1.25 eV, 98% of their mean size (0.16 eV without RPBE)", "signs": "agree"}}, "entrance": "PET-MAD pressed the molecule through the layer onto the slab and lifted it off in several ways, and DFT relaxed only the highest point of the lowest one or two, with the height of its centre held and springs that keep its bonds from stretching far, which can raise it. A point whose layer then moved by over 0.8 Å is passed over, so the easiest way in may be lower. It lay 5.5 Å from the slab, and at -0.17 eV against the free molecule in rev-vdW-DF2. So no clear barrier over the gas was seen, but the potential may hide one further in. The layer moved by up to 0.6 Å in that relaxation, so a point further in may lie higher.", "in_rev-vdW-DF2": {"bonded": "N to 3 Ru; N to 1 Ru; O to 1 Ru", "bonds_to_the_slab_Å": {"N1–Ru(s)": [1.99, 2.08, 2.11], "N2–Ru(s)": [2.13], "O3–Ru(s)": [2.09]}, "own_bonds_Å": {"N1–N2": 1.38, "N2–O3": 1.38}, "bader_charge_e": -1.25, "bader_charges_e": {"N1": -0.63, "N2": -0.02, "O3": -0.61}, "work_function_eV": {"the_layer_alone": 3.85, "with_it": 4.09}, "wavenumbers_cm-1": "149 193 307 342 432 458 670 689 848", "to_the_nearest_spectators_Å": ["O3–H(l) 3.19", "N2–C(l) 4.07"], "structure_Å": "N1 0.00 0.00 1.16; N2 -1.15 -0.28 1.87; O3 -2.01 0.80 1.89; Ru(s) -1.30 -0.97 -0.14; Ru(s) 1.46 -0.94 -0.03; Ru(s) 0.12 1.52 -0.11; Ru(s) -2.57 1.39 -0.04; H(l) -4.59 -1.06 2.06; C(l) -0.94 -4.34 1.75"}, "notes": ["So that value says nothing of the layer's effect, and isn't given."], "run_times": ["a search for a fragment's layers with the learned potential PET-MAD (244 atoms): 5,777 s on 16 vCPUs (AMD EPYC).", "anneals by molecular dynamics, and relaxations with a learned potential, and not DFT (136 atoms): 109 s on one shared H100.", "relaxations with a learned potential, and not DFT, 2 runs (136 to 139 atoms): 1 s each on one shared H100.", "rev-vdW-DF2 relaxation of a slab in our DFT code, 8 runs (136 to 139 atoms): 282 to 666 s each on 16 vCPUs (AMD EPYC).", "rev-vdW-DF2 single point on a slab in our DFT code, with a search for lower electronic states, 6 runs (136 to 139 atoms): 88 to 1,381 s each on 16 vCPUs (AMD EPYC).", "a search for a fragment's poses with the learned potential PET-MAD (103 atoms): 631 s on 16 vCPUs (AMD EPYC).", "a search for a fragment's poses among spectators with the learned potential PET-MAD, 2 runs (139 atoms): 868 to 1,710 s each on 16 vCPUs (AMD EPYC).", "r²SCAN+rVV10 single point on a slab in our DFT code, with a search for lower electronic states, 4 runs (136 to 139 atoms): 489 to 591 s each on 16 vCPUs (AMD EPYC).", "optB88-vdW single point on a slab in our DFT code, with a search for lower electronic states, 4 runs (136 to 139 atoms): 137 to 177 s each on 16 vCPUs (AMD EPYC).", "RPBE single point on a slab in our DFT code, with a search for lower electronic states, 4 runs (136 to 139 atoms): 97 to 144 s each on 16 vCPUs (AMD EPYC).", "rev-vdW-DF2 force constants of an adsorbate by finite differences in our DFT code (139 atoms): 820 s on 16 vCPUs (AMD EPYC).", "rev-vdW-DF2 relaxation with a molecule's height held in our DFT code, with the learned potential PET-MAD choosing the steps, 2 runs (139 atoms): 258 to 377 s each on 16 vCPUs (AMD EPYC)."]}